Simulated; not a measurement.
{"material": "Sn on GaAs(110)", "family": "semiconductors under one contact", "design": {"semiconductor": "GaAs", "face": "(110)", "contact": "Sn"}, "name": "Sn on GaAs(110)", "semiconductor": "GaAs", "semiconductor_face": "(110)", "contact": "Sn", "contact_structure": "white tin", "contact_space_group": "I4_1/amd", "spin": "none, so any magnetic order is left out", "terminating_element": null, "segregated_element": null, "method": "Periodic cells of alternating semiconductor and contact, each with two interfaces and its own orientation of the contact, which takes the strain. The learned potential PET-MAD chose each cell's endings and arrangement. Our DFT code then relaxed all but the semiconductor's middle in r²SCAN (PAW, 480 eV). A barrier joins r²SCAN's Fermi level to the bulk's HSE06 band edges through the electrostatic potential in that middle, with spin–orbit coupling in the valence edge. It and the interface energy are means of the cell's two interfaces. The interface energy is against the bulk semiconductor and the strained contact, whose strain energy is the learned potential's, at the chemical potentials given, which are in the middle of any range that is left free, and against the pure element for any added atoms. That with no reservoir has each cell at the potentials that favour it least, of those that the two crystals allow. A relaxation has settled once its forces are under 0.12 eV/Å and the next step promises under 0.03 eV, or once they are under 0.35 eV/Å and two steps have gained under 0.03 eV.", "check_against_measurements": {"summary": "The calculated electron barriers were compared with 84 published values, for cleanly laid metals and a few silicides on 16 semiconductors, and their difference between two semiconductors under one contact was 0.42 eV off (root mean square), or 0.38 eV without two partly finished cases. Diamond, SiC, GaN and ZnO were then set aside, as their barriers had been 0.6 to 1.2 eV off in separate checks of changing the contact, and on the other eleven it was 0.30 eV off, against 0.58 eV for predicting none, with barriers that were 0.16 eV too low on average, and nearly 0.4 eV on ZnS, ZnTe and CdTe. The difference between two contacts on one III–V crystal was worse than predicting none, and so was that between two nitrides or other such compounds on Si or Ge. On Ge, counting a later comparison, six of the seven contacts that were calculated under 0.35 eV measure 0.49 to 0.60. The ordered alloys, InAs, GaSb, AlSb, AlP, BP, BAs, BeTe, CdSe, the polar faces of CdS, compound contacts on any of these but Si and Ge, hole barriers, interface energies and the effect of changing the face are unchecked.", "properties": {"electron barrier": {"bar": "missed, with an error in a change of 0.42 eV, against a bar of 0.40 and 1.50 for predicting no change, once two partly finished cases are counted", "least_change_taken_as_resolved": "0.45 eV"}}, "failed": {"a barrier's change between two contacts on one III–V crystal": "an error in a change of 0.22 eV, against a bar of 0.40 and 0.17 for predicting no change", "a barrier's change between two nitrides or other such compounds on Si or Ge": "an error in a change of 0.36 eV, against a bar of 0.40 and 0.26 for predicting no change"}}, "notes": ["arsenic's chemical potential is against its layers as r²SCAN relaxed them, which lie much further apart than in grey arsenic", "every interface is clean and at 0 K; the search lets the outer 3 to 4 Å of each crystal mix, which for a reactive metal can take up most or all of the contact, as that may be only 11 Å thick", "the search is short and can miss the lowest arrangement, and the barriers have no image lowering or band bending", "the k-mesh is shifted to leave out the zone's centre, so states at a band's very edge aren't sampled; a negative barrier means that the Fermi level lies in the band, and its size is rough", "VASP supplied the band edges' small steps from the k-mesh to the true extrema, and the spin–orbit shift"], "electron_barrier_eV": 0.68, "hole_barrier_eV": 0.54, "hse06_band_gap_eV": 1.23, "interface_energy_J_per_m2": 0.55, "interface_energy_with_no_reservoir_J_per_m2": 0.58, "values_are": "means over the cells", "cells_without_a_result": 0, "barrier_standard_error_eV": 0.07, "barrier_standard_error_is": "from the 0.14 eV by which such a contact's cells usually scatter", "chemical_potentials_against_the_elements_eV": {"Ga": -0.45, "As": -0.45, "Sn": 0.0}, "cells": [{"contact_face": "(100)", "contact_strains_percent": [2.8, -1.6], "area_angstrom2": 113.7, "formula": "As65Ga64Sn63", "electron_barrier_eV": 0.77, "hole_barrier_eV": 0.46, "interface_energy_J_per_m2": 0.54, "k_mesh": [4, 2, 1], "largest_force_eV_per_angstrom": 0.081, "relaxation_settled": true, "thickest_mixed_layer_angstrom": 0.0, "contact_atoms": 63, "contact_atoms_over_3.6_angstrom_from_the_semiconductors": 43, "structure_from_the_learned_potential": {"lattice_angstrom": [[-8.019, 5.671, 0.0], [-4.01, -11.341, 0.0], [-0.08, -6.479, 42.514]], "species": ["Sn", "Sn", "Sn", "Sn", "Sn", "Sn", "Sn", "Sn", "Sn", "Sn", "Sn", "Sn", "Sn", "Sn", "Sn", "Sn", "Sn", "Sn", "Sn", "Sn", "Sn", "Sn", "Sn", "Sn", "Sn", "Ga", "Ga", "Ga", "Ga", "As", "As", "As", "As", "As", "As", "As", "As", "As", "As", "Ga", "Ga", "Ga", "Ga", "Ga", "Ga", "Ga", "Ga", "Ga", "Ga", "As", "As", "As", "As", "As", "Ga", "As", "Ga", "As", "Ga", "As", "Ga", "As", "Ga", "As", "Ga", "As", "Ga", "As", "Ga", "As", "Ga", "As", "Ga", "As", "Ga", "As", "Ga", "As", "Ga", "As", "Ga", "As", "Ga", "As", "Ga", "As", "Ga", "As", "Ga", "As", "Ga", "As", "Ga", "As", "Ga", "As", "Ga", "As", "Ga", "As", "Ga", "As", "Ga", "As", "Ga", "As", "Ga", "As", "Ga", "As", "Ga", "As", "Ga", "As", "Ga", "As", "Ga", "As", "Ga", "As", "Ga", "As", "Ga", "As", "As", "As", "As", "As", "As", "Ga", "Ga", "Ga", "Ga", "Ga", "Ga", "Ga", "Ga", "Ga", "Ga", "As", "As", "As", "As", "As", "As", "As", "As", "As", "As", "Ga", "Ga", "Ga", "Ga", "Ga", "Sn", "Sn", "Sn", "Sn", "Sn", "Sn", "Sn", "Sn", "Sn", "Sn", "Sn", "Sn", "Sn", "Sn", "Sn", "Sn", "Sn", "Sn", "Sn", "Sn", "Sn", "Sn", "Sn", "Sn", "Sn", "Sn", "Sn", "Sn", "Sn", "Sn", "Sn", "Sn", "Sn", "Sn", "Sn", "Sn", "Sn", "Sn"], "cartesian_positions_angstrom": [[-8.103, -4.644, -18.556], [-9.806, -0.721, -18.025], [-3.256, 1.812, -18.42], [-5.797, -6.459, -18.361], [-4.271, -10.022, -18.342], [-3.667, -4.135, -18.182], [-7.474, 1.142, -18.113], [-10.234, -6.412, -17.657], [-2.166, -1.183, -18.253], [-5.104, -0.622, -18.082], [-8.078, -2.538, -16.357], [-3.772, -7.981, -16.259], [-8.525, 3.146, -16.178], [-4.301, 3.22, -16.052], [-5.077, -2.666, -15.933], [-5.969, -9.63, -14.541], [-3.995, -0.348, -14.422], [-7.889, 5.419, -14.475], [-9.757, -4.006, -14.424], [-2.322, -3.995, -14.394], [-6.087, 1.599, -14.402], [-8.251, -0.274, -14.442], [-4.563, -5.851, -14.355], [-7.531, -5.886, -14.302], [-5.996, -3.131, -12.434], [-10.009, -2.805, -12.054], [-6.016, 2.84, -12.06], [-6.012, -8.595, -12.049], [-2.001, -2.816, -12.024], [-8.004, 4.273, -12.035], [-4.045, -7.111, -12.026], [-3.996, -1.406, -11.974], [-8.008, -1.397, -12.026], [-7.979, -7.125, -11.983], [-10.014, -4.244, -10.055], [-2.005, -4.26, -10.045], [-6.01, -4.259, -10.0], [-6.01, 1.453, -10.032], [-2.002, 1.394, -10.023], [-8.008, 5.684, -10.027], [-8.007, -5.667, -10.008], [-4.017, -5.679, -10.02], [-7.997, 0.033, -10.017], [-4.03, 0.027, -9.992], [-10.02, -2.844, -8.029], [-1.999, -2.843, -8.028], [-6.012, -8.507, -8.023], [-6.015, -2.823, -8.009], [-6.015, 2.843, -8.01], [-8.02, -1.413, -8.03], [-8.017, 4.254, -8.027], [-4.002, -7.097, -8.02], [-4.007, -1.422, -8.018], [-8.019, -7.092, -8.014], [-4.01, 0.0, -6.015], [-6.015, -4.253, -6.015], [-8.019, -5.671, -6.015], [-6.015, 1.418, -6.015], [-4.01, -11.341, -6.015], [-2.005, -4.253, -6.015], [-4.01, -5.671, -6.015], [-2.005, 1.418, -6.015], [-8.019, 0.0, -6.015], [-10.024, -4.253, -6.015], [-6.015, -8.506, -4.01], [-4.01, -1.418, -4.01], [-6.015, -2.835, -4.01], [-8.019, -7.088, -4.01], [-10.024, -2.835, -4.01], [-8.019, 4.253, -4.01], [-2.005, -2.835, -4.01], [-4.01, -7.088, -4.01], [-6.015, 2.835, -4.01], [-8.019, -1.418, -4.01], [-4.01, -5.671, -2.005], [-2.005, 1.418, -2.005], [-4.01, 0.0, -2.005], [-6.015, -4.253, -2.005], [-8.019, 0.0, -2.005], [-10.024, -4.253, -2.005], [0.0, 0.0, -2.005], [-2.005, -4.253, -2.005], [-8.019, -5.671, -2.005], [-6.015, 1.418, -2.005], [-2.005, -2.835, 0.0], [-4.01, -7.088, 0.0], [-6.015, -8.506, 0.0], [-4.01, -1.418, 0.0], [-6.015, 2.835, 0.0], [-8.019, -1.418, 0.0], [-10.024, -2.835, 0.0], [-8.019, 4.253, 0.0], [-6.015, -2.835, 0.0], [-8.019, -7.088, 0.0], [0.0, 0.0, 2.005], [-2.005, -4.253, 2.005], [-4.01, -5.671, 2.005], [-6.015, -9.924, 2.005], [-8.019, -5.671, 2.005], [-6.015, 1.418, 2.005], [-8.019, 0.0, 2.005], [-10.024, -4.253, 2.005], [-4.01, 0.0, 2.005], [-6.015, -4.253, 2.005], [-10.024, -2.835, 4.01], [-8.019, 4.253, 4.01], [-2.005, -2.835, 4.01], [-4.01, -7.088, 4.01], [-6.015, -2.835, 4.01], [-8.019, -7.088, 4.01], [-6.015, 2.835, 4.01], [-8.019, -1.418, 4.01], [-6.015, -8.506, 4.01], [-4.01, -1.418, 4.01], [-8.019, 0.0, 6.015], [-10.024, -4.253, 6.015], [0.0, 0.0, 6.015], [-2.005, -4.253, 6.015], [-4.01, 0.0, 6.015], [-6.015, -4.253, 6.015], [-8.019, -5.671, 6.015], [-6.015, 1.418, 6.015], [-4.01, -5.671, 6.015], [-2.005, 1.418, 6.015], [-8.024, 4.245, 8.023], [-8.025, -1.419, 8.017], [-4.011, -7.09, 8.025], [-8.018, -7.093, 8.021], [-4.013, -1.416, 8.029], [-6.017, -2.831, 8.012], [-10.028, -2.837, 8.012], [-6.015, 2.835, 8.019], [-6.014, -8.509, 8.02], [-2.012, -2.837, 8.024], [-8.027, 5.67, 10.02], [-8.028, 0.026, 9.997], [-4.012, -5.658, 10.019], [-8.018, -5.663, 10.016], [-4.014, 0.018, 10.026], [-6.016, -4.257, 10.016], [-10.03, -4.271, 10.009], [-6.019, 1.417, 10.032], [-2.003, 1.41, 10.029], [-2.016, -4.248, 10.048], [-8.031, -1.445, 11.949], [-8.028, 4.222, 12.006], [-4.017, -7.101, 12.004], [-8.016, -7.126, 11.986], [-4.022, -1.414, 12.019], [-6.014, -2.847, 12.008], [-10.042, -2.856, 11.993], [-6.019, 2.81, 12.046], [-6.01, -8.543, 12.041], [-2.027, -2.846, 12.064], [-8.051, -0.29, 14.33], [-8.055, 5.237, 14.474], [-3.972, -6.057, 14.466], [-5.991, -4.035, 14.382], [-10.023, -4.095, 14.343], [-7.978, -6.086, 14.432], [-6.024, 1.707, 14.471], [-2.023, 1.644, 14.448], [-4.063, -0.381, 14.492], [-2.047, -3.948, 14.504], [-8.009, -2.605, 15.972], [-3.952, -8.401, 16.166], [-8.071, 2.987, 16.365], [-4.027, 3.026, 16.308], [-4.122, -2.647, 16.377], [-4.801, -5.075, 18.247], [-7.014, 0.857, 18.454], [-5.761, -8.057, 18.549], [-6.044, 4.05, 18.484], [-2.122, -1.515, 18.397], [-7.808, -5.161, 18.514], [-6.324, -2.134, 18.455], [-9.735, -2.836, 18.436], [-3.927, 0.915, 18.697], [-4.011, -10.661, 18.858], [-1.874, -5.617, 19.231], [-9.106, -1.681, 21.559], [-6.147, 3.752, 21.578], [-6.648, -3.053, 22.383], [-3.806, 1.905, 21.534], [-4.358, -4.701, 21.237], [-1.273, 0.277, 21.673], [-5.28, -7.68, 21.56], [-2.064, -2.673, 21.184], [-10.514, -4.313, 21.496], [-7.65, 1.227, 21.38], [-7.712, -5.763, 21.366], [-4.794, -1.176, 20.921]]}, "structure_relaxed_in_r2scan": {"lattice_angstrom": [[-8.019, 5.671, 0.0], [-4.01, -11.341, 0.0], [-0.177, -6.561, 42.478]], "species": ["Sn", "Sn", "Sn", "Sn", "Sn", "Sn", "Sn", "Sn", "Sn", "Sn", "Sn", "Sn", "Sn", "Sn", "Sn", "Sn", "Sn", "Sn", "Sn", "Sn", "Sn", "Sn", "Sn", "Sn", "Sn", "Ga", "Ga", "Ga", "Ga", "As", "As", "As", "As", "As", "As", "As", "As", "As", "As", "Ga", "Ga", "Ga", "Ga", "Ga", "Ga", "Ga", "Ga", "Ga", "Ga", "As", "As", "As", "As", "As", "Ga", "As", "Ga", "As", "Ga", "As", "Ga", "As", "Ga", "As", "Ga", "As", "Ga", "As", "Ga", "As", "Ga", "As", "Ga", "As", "Ga", "As", "Ga", "As", "Ga", "As", "Ga", "As", "Ga", "As", "Ga", "As", "Ga", "As", "Ga", "As", "Ga", "As", "Ga", "As", "Ga", "As", "Ga", "As", "Ga", "As", "Ga", "As", "Ga", "As", "Ga", "As", "Ga", "As", "Ga", "As", "Ga", "As", "Ga", "As", "Ga", "As", "Ga", "As", "Ga", "As", "Ga", "As", "Ga", "As", "As", "As", "As", "As", "As", "Ga", "Ga", "Ga", "Ga", "Ga", "Ga", "Ga", "Ga", "Ga", "Ga", "As", "As", "As", "As", "As", "As", "As", "As", "As", "As", "Ga", "Ga", "Ga", "Ga", "Ga", "Sn", "Sn", "Sn", "Sn", "Sn", "Sn", "Sn", "Sn", "Sn", "Sn", "Sn", "Sn", "Sn", "Sn", "Sn", "Sn", "Sn", "Sn", "Sn", "Sn", "Sn", "Sn", "Sn", "Sn", "Sn", "Sn", "Sn", "Sn", "Sn", "Sn", "Sn", "Sn", "Sn", "Sn", "Sn", "Sn", "Sn", "Sn"], "cartesian_positions_angstrom": [[-8.116, -4.556, -18.674], [-9.87, -0.855, -18.066], [-3.247, 1.797, -18.414], [-5.945, -6.56, -18.284], [-4.281, -10.066, -18.35], [-3.636, -4.175, -18.136], [-7.55, 1.064, -18.22], [-10.208, -6.398, -17.64], [-2.1, -1.284, -18.22], [-5.096, -0.55, -18.13], [-8.057, -2.504, -16.351], [-3.919, -7.919, -16.314], [-8.35, 3.113, -16.15], [-4.266, 3.259, -16.04], [-5.063, -2.593, -16.034], [-5.985, -9.602, -14.593], [-3.996, -0.341, -14.414], [-7.924, 5.43, -14.428], [-9.776, -3.999, -14.481], [-2.296, -3.983, -14.444], [-6.116, 1.623, -14.444], [-8.247, -0.308, -14.388], [-4.563, -5.815, -14.302], [-7.537, -5.848, -14.267], [-5.989, -3.158, -12.387], [-10.014, -2.838, -12.083], [-6.023, 2.834, -12.081], [-6.01, -8.596, -12.063], [-2.004, -2.832, -12.051], [-8.012, 4.272, -12.005], [-4.037, -7.112, -12.003], [-4.0, -1.407, -11.967], [-8.014, -1.427, -11.981], [-7.982, -7.127, -11.969], [-10.015, -4.249, -10.051], [-2.006, -4.255, -10.039], [-6.009, -4.28, -9.963], [-6.01, 1.455, -10.037], [-2.002, 1.394, -10.022], [-8.008, 5.687, -10.008], [-8.013, -5.676, -9.996], [-4.008, -5.683, -10.003], [-8.001, 0.039, -10.005], [-4.03, 0.029, -9.989], [-10.015, -2.845, -8.031], [-2.0, -2.841, -8.028], [-6.012, -8.508, -8.026], [-6.012, -2.818, -8.003], [-6.017, 2.839, -8.013], [-8.018, -1.414, -8.022], [-8.018, 4.251, -8.017], [-4.0, -7.104, -8.01], [-4.006, -1.419, -8.012], [-8.023, -7.099, -8.004], [-4.01, 0.0, -6.015], [-6.015, -4.253, -6.015], [-8.019, -5.671, -6.015], [-6.015, 1.418, -6.015], [-4.01, -11.341, -6.015], [-2.005, -4.253, -6.015], [-4.01, -5.671, -6.015], [-2.005, 1.418, -6.015], [-8.019, 0.0, -6.015], [-10.024, -4.253, -6.015], [-6.015, -8.506, -4.01], [-4.01, -1.418, -4.01], [-6.015, -2.835, -4.01], [-8.019, -7.088, -4.01], [-10.024, -2.835, -4.01], [-8.019, 4.253, -4.01], [-2.005, -2.835, -4.01], [-4.01, -7.088, -4.01], [-6.015, 2.835, -4.01], [-8.019, -1.418, -4.01], [-4.01, -5.671, -2.005], [-2.005, 1.418, -2.005], [-4.01, 0.0, -2.005], [-6.015, -4.253, -2.005], [-8.019, 0.0, -2.005], [-10.024, -4.253, -2.005], [0.0, 0.0, -2.005], [-2.005, -4.253, -2.005], [-8.019, -5.671, -2.005], [-6.015, 1.418, -2.005], [-2.005, -2.835, 0.0], [-4.01, -7.088, 0.0], [-6.015, -8.506, 0.0], [-4.01, -1.418, 0.0], [-6.015, 2.835, 0.0], [-8.019, -1.418, 0.0], [-10.024, -2.835, 0.0], [-8.019, 4.253, 0.0], [-6.015, -2.835, 0.0], [-8.019, -7.088, 0.0], [0.0, 0.0, 2.005], [-2.005, -4.253, 2.005], [-4.01, -5.671, 2.005], [-6.015, -9.924, 2.005], [-8.019, -5.671, 2.005], [-6.015, 1.418, 2.005], [-8.019, 0.0, 2.005], [-10.024, -4.253, 2.005], [-4.01, 0.0, 2.005], [-6.015, -4.253, 2.005], [-10.024, -2.835, 4.01], [-8.019, 4.253, 4.01], [-2.005, -2.835, 4.01], [-4.01, -7.088, 4.01], [-6.015, -2.835, 4.01], [-8.019, -7.088, 4.01], [-6.015, 2.835, 4.01], [-8.019, -1.418, 4.01], [-6.015, -8.506, 4.01], [-4.01, -1.418, 4.01], [-8.019, 0.0, 6.015], [-10.024, -4.253, 6.015], [0.0, 0.0, 6.015], [-2.005, -4.253, 6.015], [-4.01, 0.0, 6.015], [-6.015, -4.253, 6.015], [-8.019, -5.671, 6.015], [-6.015, 1.418, 6.015], [-4.01, -5.671, 6.015], [-2.005, 1.418, 6.015], [-8.023, 4.249, 8.018], [-8.024, -1.413, 8.014], [-4.01, -7.086, 8.02], [-8.019, -7.087, 8.018], [-4.011, -1.412, 8.025], [-6.014, -2.825, 8.014], [-10.026, -2.831, 8.015], [-6.014, 2.84, 8.021], [-6.013, -8.502, 8.021], [-2.01, -2.835, 8.03], [-8.027, 5.686, 10.009], [-8.03, 0.029, 10.001], [-4.01, -5.651, 10.014], [-8.011, -5.649, 10.009], [-4.01, 0.026, 10.021], [-6.011, -4.248, 10.01], [-10.027, -4.263, 10.006], [-6.018, 1.42, 10.026], [-2.004, 1.421, 10.026], [-2.016, -4.241, 10.052], [-8.029, -1.449, 11.944], [-8.026, 4.223, 11.978], [-4.013, -7.119, 11.98], [-8.007, -7.108, 11.973], [-4.019, -1.402, 12.013], [-6.003, -2.849, 12.017], [-10.035, -2.875, 12.016], [-6.006, 2.827, 12.034], [-6.018, -8.554, 12.062], [-2.027, -2.85, 12.09], [-8.04, -0.274, 14.319], [-8.053, 5.259, 14.431], [-3.974, -6.062, 14.428], [-5.961, -4.022, 14.395], [-10.024, -4.083, 14.383], [-7.964, -6.068, 14.429], [-6.042, 1.755, 14.471], [-2.034, 1.639, 14.478], [-4.103, -0.361, 14.492], [-2.061, -3.944, 14.545], [-7.991, -2.602, 15.957], [-3.964, -8.374, 16.162], [-8.043, 3.03, 16.313], [-4.012, 3.031, 16.287], [-4.085, -2.633, 16.381], [-4.83, -5.023, 18.248], [-6.906, 0.798, 18.268], [-5.789, -8.056, 18.527], [-6.104, 4.044, 18.413], [-2.062, -1.619, 18.472], [-7.855, -5.216, 18.471], [-6.362, -2.189, 18.47], [-9.706, -2.829, 18.466], [-3.87, 0.851, 18.744], [-4.034, -10.641, 18.917], [-1.725, -5.444, 19.155], [-9.181, -1.747, 21.461], [-6.378, 3.704, 21.466], [-6.696, -3.129, 22.355], [-3.742, 2.129, 21.487], [-4.416, -4.66, 21.197], [-1.346, 0.21, 21.71], [-5.043, -7.647, 21.472], [-2.005, -2.8, 21.263], [-10.516, -4.41, 21.568], [-7.569, 1.002, 21.334], [-7.749, -5.909, 21.288], [-4.959, -1.062, 20.928]]}}, {"contact_face": "(100)", "contact_strains_percent": [0.7, -3.6], "area_angstrom2": 91.0, "formula": "As52Ga52Sn46", "electron_barrier_eV": 0.68, "hole_barrier_eV": 0.55, "interface_energy_J_per_m2": 0.6, "k_mesh": [6, 2, 1], "largest_force_eV_per_angstrom": 0.114, "relaxation_settled": true, "thickest_mixed_layer_angstrom": 0.0, "contact_atoms": 46, "contact_atoms_over_3.6_angstrom_from_the_semiconductors": 30, "structure_from_the_learned_potential": {"lattice_angstrom": [[0.0, 5.671, 0.0], [-16.039, 0.0, 0.0], [-0.321, -2.825, 40.719]], "species": ["Sn", "Sn", "Sn", "Sn", "Sn", "Sn", "Sn", "Sn", "Ga", "As", "Ga", "As", "Ga", "As", "Ga", "As", "As", "As", "As", "Ga", "Ga", "As", "Ga", "Ga", "Ga", "Ga", "Ga", "Ga", "As", "As", "As", "As", "Ga", "As", "Ga", "As", "Ga", "As", "Ga", "As", "Ga", "As", "Ga", "As", "Ga", "As", "Ga", "As", "Ga", "As", "Ga", "As", "Ga", "As", "Ga", "As", "Ga", "As", "Ga", "As", "Ga", "As", "Ga", "As", "Ga", "As", "Ga", "As", "Ga", "As", "Ga", "As", "Ga", "As", "Ga", "As", "Ga", "As", "Ga", "As", "Ga", "As", "Ga", "As", "Ga", "As", "Ga", "As", "As", "As", "As", "As", "Ga", "Ga", "Ga", "Ga", "Ga", "Ga", "As", "Ga", "Ga", "As", "As", "As", "As", "Ga", "As", "Ga", "As", "Ga", "As", "Ga", "Sn", "Sn", "Sn", "Sn", "Sn", "Sn", "Sn", "Sn", "Sn", "Sn", "Sn", "Sn", "Sn", "Sn", "Sn", "Sn", "Sn", "Sn", "Sn", "Sn", "Sn", "Sn", "Sn", "Sn", "Sn", "Sn", "Sn", "Sn", "Sn", "Sn", "Sn", "Sn", "Sn", "Sn", "Sn", "Sn", "Sn", "Sn"], "cartesian_positions_angstrom": [[-6.121, 1.553, -14.637], [-3.873, 5.396, -14.653], [-8.4, 5.468, -14.447], [-1.631, 1.507, -14.351], [-10.591, 1.675, -14.32], [-15.526, 5.27, -14.321], [-13.693, 1.946, -14.277], [-12.358, 4.934, -14.378], [-6.01, 2.821, -12.233], [-3.978, 4.231, -12.183], [-1.947, 2.848, -12.075], [-8.068, 4.205, -12.106], [-10.101, 2.852, -11.967], [-15.968, 4.228, -11.915], [-13.992, 2.834, -11.785], [-12.052, 4.287, -11.816], [-6.009, 1.426, -10.158], [-2.022, 1.423, -10.068], [-9.99, 1.416, -10.002], [-4.017, 5.651, -10.133], [-7.997, 5.657, -10.087], [-14.041, 1.377, -9.891], [-0.026, 5.692, -9.965], [-12.003, 5.733, -9.889], [-6.002, 2.806, -8.069], [-2.042, 2.824, -8.031], [-9.979, 2.844, -8.004], [-14.046, 2.871, -7.967], [-4.023, 4.268, -8.073], [-7.986, 4.262, -8.052], [-0.032, 4.241, -8.001], [-12.007, 4.23, -7.979], [-12.029, 0.0, -6.015], [-14.034, 1.418, -6.015], [-8.019, 0.0, -6.015], [-10.024, 1.418, -6.015], [-4.01, 0.0, -6.015], [-6.015, 1.418, -6.015], [0.0, 0.0, -6.015], [-2.005, 1.418, -6.015], [-10.024, 2.835, -4.01], [-12.029, 4.253, -4.01], [-6.015, 2.835, -4.01], [-8.019, 4.253, -4.01], [-2.005, 2.835, -4.01], [-4.01, 4.253, -4.01], [-14.034, 2.835, -4.01], [0.0, 4.253, -4.01], [-8.019, 0.0, -2.005], [-10.024, 1.418, -2.005], [-4.01, 0.0, -2.005], [-6.015, 1.418, -2.005], [0.0, 0.0, -2.005], [-2.005, 1.418, -2.005], [-12.029, 0.0, -2.005], [-14.034, 1.418, -2.005], [-6.015, 2.835, 0.0], [-8.019, 4.253, 0.0], [-2.005, 2.835, 0.0], [-4.01, 4.253, 0.0], [-14.034, 2.835, 0.0], [0.0, 4.253, 0.0], [-10.024, 2.835, 0.0], [-12.029, 4.253, 0.0], [-4.01, 0.0, 2.005], [-6.015, 1.418, 2.005], [0.0, 0.0, 2.005], [-2.005, 1.418, 2.005], [-12.029, 0.0, 2.005], [-14.034, 1.418, 2.005], [-8.019, 0.0, 2.005], [-10.024, 1.418, 2.005], [-2.005, 2.835, 4.01], [-4.01, 4.253, 4.01], [-14.034, 2.835, 4.01], [0.0, 4.253, 4.01], [-10.024, 2.835, 4.01], [-12.029, 4.253, 4.01], [-6.015, 2.835, 4.01], [-8.019, 4.253, 4.01], [0.0, 0.0, 6.015], [-2.005, 1.418, 6.015], [-12.029, 0.0, 6.015], [-14.034, 1.418, 6.015], [-8.019, 0.0, 6.015], [-10.024, 1.418, 6.015], [-4.01, 0.0, 6.015], [-6.015, 1.418, 6.015], [-8.041, 4.228, 7.976], [-3.977, 4.242, 8.002], [-12.064, 4.26, 8.047], [-16.027, 4.266, 8.071], [-6.001, 2.87, 7.967], [-10.07, 2.844, 8.003], [-1.969, 2.822, 8.034], [-14.049, 2.806, 8.069], [-8.046, 5.732, 9.886], [-3.984, 5.691, 9.97], [-6.007, 1.376, 9.891], [-12.053, 5.658, 10.081], [-16.035, 5.647, 10.136], [-10.058, 1.413, 9.998], [-1.989, 1.423, 10.074], [-14.043, 1.423, 10.155], [-8.0, 4.286, 11.813], [-6.059, 2.839, 11.78], [-4.082, 4.231, 11.925], [-9.95, 2.851, 11.958], [-11.983, 4.201, 12.093], [-2.063, 2.852, 12.08], [-0.034, 4.241, 12.197], [-14.046, 2.827, 12.221], [-7.684, 4.932, 14.374], [-6.36, 1.946, 14.267], [-4.524, 5.278, 14.333], [-9.456, 1.674, 14.305], [-11.65, 5.476, 14.422], [-2.374, 1.514, 14.365], [-0.128, 5.404, 14.68], [-13.92, 1.558, 14.616], [-14.393, 4.759, 17.561], [-1.522, 4.769, 17.389], [-4.73, 4.712, 17.254], [-8.055, 4.768, 17.364], [-11.278, 4.692, 17.236], [-12.513, 1.926, 17.353], [-15.67, 1.964, 17.528], [-2.77, 2.007, 17.194], [-6.013, 1.942, 17.205], [-9.309, 1.98, 17.226], [-16.002, 1.941, 20.501], [-3.154, 1.941, 20.317], [-6.366, 1.929, 20.202], [-9.558, 1.933, 20.339], [-12.791, 1.932, 20.393], [-14.049, 4.766, 20.505], [-1.222, 4.773, 20.429], [-4.414, 4.775, 20.234], [-7.618, 4.759, 20.308], [-10.856, 4.766, 20.361], [-1.594, 4.849, 23.54], [-4.741, 4.811, 23.226], [-7.895, 4.764, 23.336], [-11.088, 4.82, 23.48], [-14.383, 4.79, 23.51], [-15.676, 1.884, 23.472], [-2.854, 1.936, 23.36], [-6.021, 1.93, 23.126], [-9.13, 1.86, 23.461], [-12.353, 1.932, 23.342]]}, "structure_relaxed_in_r2scan": {"lattice_angstrom": [[0.0, 5.671, 0.0], [-16.039, 0.0, 0.0], [-0.218, -2.821, 40.698]], "species": ["Sn", "Sn", "Sn", "Sn", "Sn", "Sn", "Sn", "Sn", "Ga", "As", "Ga", "As", "Ga", "As", "Ga", "As", "As", "As", "As", "Ga", "Ga", "As", "Ga", "Ga", "Ga", "Ga", "Ga", "Ga", "As", "As", "As", "As", "Ga", "As", "Ga", "As", "Ga", "As", "Ga", "As", "Ga", "As", "Ga", "As", "Ga", "As", "Ga", "As", "Ga", "As", "Ga", "As", "Ga", "As", "Ga", "As", "Ga", "As", "Ga", "As", "Ga", "As", "Ga", "As", "Ga", "As", "Ga", "As", "Ga", "As", "Ga", "As", "Ga", "As", "Ga", "As", "Ga", "As", "Ga", "As", "Ga", "As", "Ga", "As", "Ga", "As", "Ga", "As", "As", "As", "As", "As", "Ga", "Ga", "Ga", "Ga", "Ga", "Ga", "As", "Ga", "Ga", "As", "As", "As", "As", "Ga", "As", "Ga", "As", "Ga", "As", "Ga", "Sn", "Sn", "Sn", "Sn", "Sn", "Sn", "Sn", "Sn", "Sn", "Sn", "Sn", "Sn", "Sn", "Sn", "Sn", "Sn", "Sn", "Sn", "Sn", "Sn", "Sn", "Sn", "Sn", "Sn", "Sn", "Sn", "Sn", "Sn", "Sn", "Sn", "Sn", "Sn", "Sn", "Sn", "Sn", "Sn", "Sn", "Sn"], "cartesian_positions_angstrom": [[-6.077, 1.621, -14.693], [-3.85, 5.376, -14.618], [-8.369, 5.48, -14.506], [-1.601, 1.512, -14.347], [-10.647, 1.671, -14.345], [-15.508, 5.219, -14.335], [-13.722, 1.976, -14.297], [-12.361, 4.873, -14.428], [-6.015, 2.805, -12.237], [-3.974, 4.218, -12.151], [-1.928, 2.846, -12.069], [-8.069, 4.216, -12.127], [-10.108, 2.85, -11.988], [-15.962, 4.246, -11.89], [-13.995, 2.829, -11.782], [-12.062, 4.3, -11.829], [-6.014, 1.426, -10.147], [-2.017, 1.429, -10.055], [-9.994, 1.424, -10.004], [-4.015, 5.659, -10.123], [-8.005, 5.654, -10.099], [-14.04, 1.386, -9.875], [-0.021, 5.699, -9.948], [-12.005, 5.741, -9.891], [-6.007, 2.806, -8.072], [-2.042, 2.828, -8.029], [-9.98, 2.844, -8.007], [-14.044, 2.877, -7.963], [-4.026, 4.27, -8.063], [-7.991, 4.266, -8.05], [-0.031, 4.243, -7.989], [-12.005, 4.234, -7.979], [-12.029, 0.0, -6.015], [-14.034, 1.418, -6.015], [-8.019, 0.0, -6.015], [-10.024, 1.418, -6.015], [-4.01, 0.0, -6.015], [-6.015, 1.418, -6.015], [0.0, 0.0, -6.015], [-2.005, 1.418, -6.015], [-10.024, 2.835, -4.01], [-12.029, 4.253, -4.01], [-6.015, 2.835, -4.01], [-8.019, 4.253, -4.01], [-2.005, 2.835, -4.01], [-4.01, 4.253, -4.01], [-14.034, 2.835, -4.01], [0.0, 4.253, -4.01], [-8.019, 0.0, -2.005], [-10.024, 1.418, -2.005], [-4.01, 0.0, -2.005], [-6.015, 1.418, -2.005], [0.0, 0.0, -2.005], [-2.005, 1.418, -2.005], [-12.029, 0.0, -2.005], [-14.034, 1.418, -2.005], [-6.015, 2.835, 0.0], [-8.019, 4.253, 0.0], [-2.005, 2.835, 0.0], [-4.01, 4.253, 0.0], [-14.034, 2.835, 0.0], [0.0, 4.253, 0.0], [-10.024, 2.835, 0.0], [-12.029, 4.253, 0.0], [-4.01, 0.0, 2.005], [-6.015, 1.418, 2.005], [0.0, 0.0, 2.005], [-2.005, 1.418, 2.005], [-12.029, 0.0, 2.005], [-14.034, 1.418, 2.005], [-8.019, 0.0, 2.005], [-10.024, 1.418, 2.005], [-2.005, 2.835, 4.01], [-4.01, 4.253, 4.01], [-14.034, 2.835, 4.01], [0.0, 4.253, 4.01], [-10.024, 2.835, 4.01], [-12.029, 4.253, 4.01], [-6.015, 2.835, 4.01], [-8.019, 4.253, 4.01], [0.0, 0.0, 6.015], [-2.005, 1.418, 6.015], [-12.029, 0.0, 6.015], [-14.034, 1.418, 6.015], [-8.019, 0.0, 6.015], [-10.024, 1.418, 6.015], [-4.01, 0.0, 6.015], [-6.015, 1.418, 6.015], [-8.041, 4.234, 7.978], [-3.977, 4.247, 7.994], [-12.059, 4.267, 8.048], [-16.025, 4.272, 8.067], [-6.001, 2.877, 7.964], [-10.068, 2.848, 8.003], [-1.969, 2.828, 8.032], [-14.045, 2.809, 8.07], [-8.041, 5.745, 9.886], [-3.985, 5.697, 9.959], [-6.005, 1.387, 9.877], [-12.046, 5.661, 10.091], [-16.037, 5.659, 10.13], [-10.053, 1.426, 9.995], [-1.992, 1.436, 10.066], [-14.039, 1.429, 10.143], [-7.99, 4.304, 11.822], [-6.056, 2.834, 11.782], [-4.084, 4.244, 11.907], [-9.939, 2.849, 11.976], [-11.979, 4.211, 12.108], [-2.072, 2.847, 12.091], [-0.034, 4.24, 12.174], [-14.041, 2.817, 12.223], [-7.693, 4.872, 14.422], [-6.343, 1.975, 14.294], [-4.547, 5.229, 14.353], [-9.418, 1.666, 14.328], [-11.693, 5.492, 14.461], [-2.399, 1.514, 14.388], [-0.14, 5.36, 14.689], [-13.966, 1.632, 14.671], [-14.297, 4.775, 17.543], [-1.462, 4.805, 17.445], [-4.627, 4.724, 17.328], [-7.991, 4.806, 17.412], [-11.161, 4.712, 17.286], [-12.574, 1.931, 17.386], [-15.764, 1.976, 17.48], [-2.86, 1.996, 17.206], [-6.027, 1.906, 17.22], [-9.421, 1.968, 17.244], [-15.927, 1.926, 20.452], [-3.108, 1.951, 20.282], [-6.298, 1.906, 20.174], [-9.466, 1.933, 20.306], [-12.715, 1.892, 20.385], [-14.113, 4.744, 20.518], [-1.261, 4.784, 20.468], [-4.482, 4.759, 20.28], [-7.682, 4.726, 20.293], [-10.941, 4.769, 20.367], [-1.485, 4.835, 23.523], [-4.637, 4.823, 23.285], [-7.819, 4.764, 23.269], [-10.963, 4.799, 23.434], [-14.336, 4.749, 23.48], [-15.761, 1.892, 23.395], [-2.913, 1.96, 23.322], [-6.114, 1.95, 23.118], [-9.24, 1.872, 23.382], [-12.404, 1.968, 23.274]]}}, {"contact_face": "(110)", "contact_strains_percent": [1.7, -3.6], "area_angstrom2": 90.9, "formula": "As60Ga58Sn56", "electron_barrier_eV": 0.63, "hole_barrier_eV": 0.6, "interface_energy_J_per_m2": 0.58, "k_mesh": [4, 2, 1], "largest_force_eV_per_angstrom": 0.068, "relaxation_settled": true, "thickest_mixed_layer_angstrom": 0.0, "contact_atoms": 56, "contact_atoms_over_3.6_angstrom_from_the_semiconductors": 42, "structure_from_the_learned_potential": {"lattice_angstrom": [[-8.019, 0.0, 0.0], [-4.01, -11.341, 0.0], [1.805, -0.105, 47.862]], "species": ["Sn", "Sn", "Sn", "Sn", "Sn", "Sn", "Sn", "Sn", "Sn", "Sn", "Sn", "Sn", "Sn", "Sn", "As", "As", "As", "As", "Ga", "Ga", "Ga", "Ga", "As", "Ga", "Ga", "Ga", "As", "As", "As", "As", "As", "As", "As", "Ga", "Ga", "Ga", "Ga", "Ga", "Ga", "Ga", "Ga", "As", "As", "As", "As", "Ga", "As", "Ga", "As", "Ga", "As", "Ga", "As", "Ga", "As", "Ga", "As", "Ga", "As", "Ga", "As", "Ga", "As", "Ga", "As", "Ga", "As", "Ga", "As", "Ga", "As", "Ga", "As", "Ga", "As", "Ga", "As", "Ga", "As", "Ga", "As", "Ga", "As", "Ga", "As", "Ga", "As", "Ga", "As", "Ga", "As", "Ga", "As", "Ga", "As", "Ga", "As", "Ga", "As", "Ga", "As", "As", "As", "As", "As", "Ga", "Ga", "Ga", "Ga", "Ga", "Ga", "Ga", "Ga", "As", "As", "As", "As", "As", "As", "As", "Ga", "Ga", "Ga", "As", "Ga", "Ga", "Ga", "Ga", "As", "As", "As", "As", "Sn", "Sn", "Sn", "Sn", "Sn", "Sn", "Sn", "Sn", "Sn", "Sn", "Sn", "Sn", "Sn", "Sn", "Sn", "Sn", "Sn", "Sn", "Sn", "Sn", "Sn", "Sn", "Sn", "Sn", "Sn", "Sn", "Sn", "Sn", "Sn", "Sn", "Sn", "Sn", "Sn", "Sn", "Sn", "Sn", "Sn", "Sn", "Sn", "Sn", "Sn", "Sn"], "cartesian_positions_angstrom": [[-7.792, -0.422, -18.951], [-8.123, -7.668, -18.935], [-3.718, -8.853, -19.021], [-3.669, -5.447, -18.778], [-8.167, -10.872, -18.587], [-4.142, -2.604, -18.204], [-8.262, -4.748, -18.598], [-6.262, -9.087, -16.616], [-6.508, -3.375, -16.7], [-3.922, -7.157, -16.441], [-8.187, -1.174, -16.268], [-9.144, -8.048, -16.028], [-2.828, -1.961, -15.759], [-8.268, -5.84, -14.298], [-2.258, -4.086, -14.111], [-6.105, -4.315, -14.185], [-9.739, -9.92, -14.084], [-5.926, -9.868, -14.014], [-7.854, 0.183, -14.059], [-4.093, -5.732, -14.113], [-3.783, -0.12, -13.974], [-6.069, -2.847, -12.087], [-8.023, -1.38, -12.114], [-2.021, -2.826, -12.004], [-5.999, -8.457, -12.024], [-9.953, -8.574, -12.024], [-3.952, -7.115, -12.076], [-4.036, -1.458, -11.965], [-8.03, -7.066, -11.958], [-5.996, -4.26, -10.066], [-6.021, -9.929, -10.048], [-1.984, -4.248, -10.017], [-10.041, -9.939, -10.005], [-3.98, -5.679, -10.061], [-8.028, -0.022, -10.047], [-4.028, 0.0, -9.992], [-8.005, -5.646, -9.968], [-6.005, -8.518, -8.027], [-6.008, -2.841, -8.031], [-2.001, -2.831, -8.008], [-10.034, -8.5, -8.012], [-4.013, -7.079, -8.036], [-8.016, -1.421, -8.031], [-4.006, -1.422, -8.007], [-8.013, -7.102, -8.007], [-8.019, -5.671, -6.015], [-10.024, -9.924, -6.015], [-4.01, -5.671, -6.015], [-6.015, -9.924, -6.015], [-4.01, 0.0, -6.015], [-6.015, -4.253, -6.015], [0.0, 0.0, -6.015], [-2.005, -4.253, -6.015], [-6.015, -2.835, -4.01], [-8.019, -7.088, -4.01], [-2.005, -2.835, -4.01], [-4.01, -7.088, -4.01], [-6.015, -8.506, -4.01], [-4.01, -1.418, -4.01], [-10.024, -8.506, -4.01], [-8.019, -1.418, -4.01], [-4.01, 0.0, -2.005], [-6.015, -4.253, -2.005], [0.0, 0.0, -2.005], [-2.005, -4.253, -2.005], [-4.01, -5.671, -2.005], [-6.015, -9.924, -2.005], [-8.019, -5.671, -2.005], [-10.024, -9.924, -2.005], [-6.015, -8.506, 0.0], [-4.01, -1.418, 0.0], [-10.024, -8.506, 0.0], [-8.019, -1.418, 0.0], [-2.005, -2.835, 0.0], [-4.01, -7.088, 0.0], [-6.015, -2.835, 0.0], [-8.019, -7.088, 0.0], [-4.01, -5.671, 2.005], [-6.015, -9.924, 2.005], [-8.019, -5.671, 2.005], [-10.024, -9.924, 2.005], [0.0, 0.0, 2.005], [-2.005, -4.253, 2.005], [-4.01, 0.0, 2.005], [-6.015, -4.253, 2.005], [-2.005, -2.835, 4.01], [-4.01, -7.088, 4.01], [-6.015, -2.835, 4.01], [-8.019, -7.088, 4.01], [-10.024, -8.506, 4.01], [-8.019, -1.418, 4.01], [-6.015, -8.506, 4.01], [-4.01, -1.418, 4.01], [0.0, 0.0, 6.015], [-2.005, -4.253, 6.015], [-4.01, 0.0, 6.015], [-6.015, -4.253, 6.015], [-8.019, -5.671, 6.015], [-10.024, -9.924, 6.015], [-4.01, -5.671, 6.015], [-6.015, -9.924, 6.015], [-4.006, -1.43, 8.011], [-4.01, -7.094, 8.005], [-8.019, -7.095, 8.029], [-8.027, -1.409, 8.038], [-6.028, -2.83, 8.013], [-10.024, -8.502, 8.008], [-6.011, -8.512, 8.03], [-2.0, -2.849, 8.027], [-4.003, 0.026, 9.972], [-4.035, -5.674, 9.992], [-8.034, -5.695, 10.045], [-7.996, -0.009, 10.062], [-6.037, -4.272, 10.006], [-2.018, -4.264, 10.048], [-10.011, -9.916, 10.019], [-6.002, -9.931, 10.067], [-4.03, -1.402, 11.959], [-4.047, -7.126, 11.972], [-7.973, -1.451, 12.074], [-2.0, -2.793, 12.024], [-5.951, -2.908, 12.023], [-10.051, -8.493, 12.006], [-8.034, -7.047, 12.118], [-6.081, -8.514, 12.085], [-8.118, -0.055, 14.097], [-3.794, -5.794, 13.987], [-7.869, -5.484, 14.064], [-1.93, -4.197, 14.02], [-5.743, -4.251, 14.088], [-6.124, -9.99, 14.176], [-10.29, -9.758, 14.11], [-4.275, -0.175, 14.294], [-2.833, -7.641, 15.773], [-5.182, -2.366, 16.029], [-8.193, -6.837, 16.278], [-7.975, -1.458, 16.431], [-6.486, -9.018, 16.676], [-2.298, -3.404, 16.619], [-8.23, -10.42, 18.53], [-4.151, -8.272, 18.22], [-4.183, -5.193, 18.562], [-7.777, 0.189, 18.813], [-7.859, -3.22, 18.974], [-4.095, -1.972, 18.914], [-7.807, -6.143, 18.984], [-2.01, -2.763, 20.908], [-6.155, -1.242, 20.861], [-2.138, 0.357, 20.569], [-10.193, -5.892, 20.629], [-5.875, -4.463, 21.029], [-9.977, -9.005, 20.555], [-6.039, -7.833, 20.658], [-3.981, -3.292, 23.136], [-8.136, -1.789, 23.034], [-4.103, -0.05, 22.836], [-4.173, -6.593, 22.772], [-8.203, -5.064, 22.874], [-12.07, -9.962, 22.688], [-8.107, -8.208, 22.799], [-10.118, -4.497, 25.177], [-6.2, -2.801, 25.04], [-2.247, -1.159, 25.082], [-10.252, -7.758, 24.773], [-6.152, -5.934, 24.998], [-6.244, 0.386, 24.969], [-6.063, -9.126, 24.741], [-4.26, -5.312, 27.294], [-8.148, -3.252, 27.267], [-4.195, -2.164, 27.228], [-4.142, -8.39, 26.989], [-8.324, -6.905, 26.928], [-8.312, -0.154, 27.192], [-7.973, -10.193, 26.786]]}, "structure_relaxed_in_r2scan": {"lattice_angstrom": [[-8.019, 0.0, 0.0], [-4.01, -11.341, 0.0], [1.772, -0.103, 47.93]], "species": ["Sn", "Sn", "Sn", "Sn", "Sn", "Sn", "Sn", "Sn", "Sn", "Sn", "Sn", "Sn", "Sn", "Sn", "As", "As", "As", "As", "Ga", "Ga", "Ga", "Ga", "As", "Ga", "Ga", "Ga", "As", "As", "As", "As", "As", "As", "As", "Ga", "Ga", "Ga", "Ga", "Ga", "Ga", "Ga", "Ga", "As", "As", "As", "As", "Ga", "As", "Ga", "As", "Ga", "As", "Ga", "As", "Ga", "As", "Ga", "As", "Ga", "As", "Ga", "As", "Ga", "As", "Ga", "As", "Ga", "As", "Ga", "As", "Ga", "As", "Ga", "As", "Ga", "As", "Ga", "As", "Ga", "As", "Ga", "As", "Ga", "As", "Ga", "As", "Ga", "As", "Ga", "As", "Ga", "As", "Ga", "As", "Ga", "As", "Ga", "As", "Ga", "As", "Ga", "As", "As", "As", "As", "As", "Ga", "Ga", "Ga", "Ga", "Ga", "Ga", "Ga", "Ga", "As", "As", "As", "As", "As", "As", "As", "Ga", "Ga", "Ga", "As", "Ga", "Ga", "Ga", "Ga", "As", "As", "As", "As", "Sn", "Sn", "Sn", "Sn", "Sn", "Sn", "Sn", "Sn", "Sn", "Sn", "Sn", "Sn", "Sn", "Sn", "Sn", "Sn", "Sn", "Sn", "Sn", "Sn", "Sn", "Sn", "Sn", "Sn", "Sn", "Sn", "Sn", "Sn", "Sn", "Sn", "Sn", "Sn", "Sn", "Sn", "Sn", "Sn", "Sn", "Sn", "Sn", "Sn", "Sn", "Sn"], "cartesian_positions_angstrom": [[-7.8, -0.415, -18.917], [-8.11, -7.69, -18.998], [-3.566, -8.833, -19.066], [-3.569, -5.437, -18.768], [-8.159, -10.786, -18.543], [-4.17, -2.573, -18.277], [-8.333, -4.79, -18.54], [-6.326, -9.035, -16.605], [-6.495, -3.428, -16.698], [-3.92, -7.164, -16.435], [-8.185, -1.232, -16.252], [-9.145, -8.063, -15.995], [-2.858, -1.972, -15.786], [-8.264, -5.82, -14.287], [-2.276, -4.075, -14.116], [-6.086, -4.307, -14.159], [-9.76, -9.918, -14.056], [-5.945, -9.871, -14.006], [-7.873, 0.178, -14.077], [-4.096, -5.747, -14.121], [-3.802, -0.129, -13.992], [-6.07, -2.842, -12.086], [-8.028, -1.376, -12.112], [-2.026, -2.82, -12.015], [-6.008, -8.454, -12.026], [-9.959, -8.568, -12.011], [-3.957, -7.113, -12.068], [-4.043, -1.448, -11.958], [-8.038, -7.062, -11.939], [-5.998, -4.256, -10.06], [-6.022, -9.926, -10.042], [-1.989, -4.241, -10.017], [-10.044, -9.941, -9.995], [-3.984, -5.677, -10.064], [-8.032, -0.024, -10.052], [-4.027, 0.004, -9.994], [-8.009, -5.641, -9.968], [-6.007, -8.517, -8.029], [-6.008, -2.84, -8.035], [-2.003, -2.83, -8.013], [-10.036, -8.499, -8.014], [-4.014, -7.077, -8.033], [-8.017, -1.421, -8.026], [-4.008, -1.42, -8.003], [-8.016, -7.1, -8.003], [-8.019, -5.671, -6.015], [-10.024, -9.924, -6.015], [-4.01, -5.671, -6.015], [-6.015, -9.924, -6.015], [-4.01, 0.0, -6.015], [-6.015, -4.253, -6.015], [0.0, 0.0, -6.015], [-2.005, -4.253, -6.015], [-6.015, -2.835, -4.01], [-8.019, -7.088, -4.01], [-2.005, -2.835, -4.01], [-4.01, -7.088, -4.01], [-6.015, -8.506, -4.01], [-4.01, -1.418, -4.01], [-10.024, -8.506, -4.01], [-8.019, -1.418, -4.01], [-4.01, 0.0, -2.005], [-6.015, -4.253, -2.005], [0.0, 0.0, -2.005], [-2.005, -4.253, -2.005], [-4.01, -5.671, -2.005], [-6.015, -9.924, -2.005], [-8.019, -5.671, -2.005], [-10.024, -9.924, -2.005], [-6.015, -8.506, 0.0], [-4.01, -1.418, 0.0], [-10.024, -8.506, 0.0], [-8.019, -1.418, 0.0], [-2.005, -2.835, 0.0], [-4.01, -7.088, 0.0], [-6.015, -2.835, 0.0], [-8.019, -7.088, 0.0], [-4.01, -5.671, 2.005], [-6.015, -9.924, 2.005], [-8.019, -5.671, 2.005], [-10.024, -9.924, 2.005], [0.0, 0.0, 2.005], [-2.005, -4.253, 2.005], [-4.01, 0.0, 2.005], [-6.015, -4.253, 2.005], [-2.005, -2.835, 4.01], [-4.01, -7.088, 4.01], [-6.015, -2.835, 4.01], [-8.019, -7.088, 4.01], [-10.024, -8.506, 4.01], [-8.019, -1.418, 4.01], [-6.015, -8.506, 4.01], [-4.01, -1.418, 4.01], [0.0, 0.0, 6.015], [-2.005, -4.253, 6.015], [-4.01, 0.0, 6.015], [-6.015, -4.253, 6.015], [-8.019, -5.671, 6.015], [-10.024, -9.924, 6.015], [-4.01, -5.671, 6.015], [-6.015, -9.924, 6.015], [-4.008, -1.427, 8.003], [-4.01, -7.09, 8.004], [-8.019, -7.091, 8.027], [-8.026, -1.407, 8.03], [-6.028, -2.828, 8.013], [-10.025, -8.5, 8.012], [-6.011, -8.511, 8.034], [-2.001, -2.845, 8.028], [-4.004, 0.032, 9.968], [-4.032, -5.667, 9.996], [-8.037, -5.692, 10.051], [-7.996, -0.004, 10.059], [-6.038, -4.269, 9.994], [-2.018, -4.254, 10.04], [-10.012, -9.909, 10.016], [-6.002, -9.925, 10.059], [-4.03, -1.39, 11.939], [-4.047, -7.119, 11.962], [-7.97, -1.441, 12.058], [-2.002, -2.783, 12.022], [-5.95, -2.896, 12.008], [-10.048, -8.488, 12.013], [-8.033, -7.04, 12.112], [-6.078, -8.508, 12.082], [-8.11, -0.059, 14.096], [-3.797, -5.808, 14.003], [-7.874, -5.48, 14.071], [-1.939, -4.197, 14.004], [-5.748, -4.25, 14.05], [-6.099, -9.978, 14.146], [-10.288, -9.747, 14.108], [-4.26, -0.162, 14.294], [-2.825, -7.652, 15.79], [-5.174, -2.407, 16.002], [-8.154, -6.88, 16.257], [-7.972, -1.481, 16.39], [-6.455, -9.072, 16.676], [-2.32, -3.368, 16.602], [-8.325, -10.451, 18.448], [-4.147, -8.225, 18.276], [-4.202, -5.12, 18.482], [-7.747, 0.181, 18.76], [-7.781, -3.217, 18.972], [-4.094, -1.989, 18.938], [-7.858, -6.158, 18.971], [-1.974, -2.724, 20.852], [-6.175, -1.221, 20.857], [-2.179, 0.367, 20.524], [-10.244, -5.837, 20.622], [-5.862, -4.55, 21.036], [-9.927, -8.995, 20.578], [-6.101, -7.86, 20.651], [-3.951, -3.317, 23.115], [-8.163, -1.798, 22.992], [-4.108, -0.097, 22.861], [-4.182, -6.655, 22.775], [-8.173, -5.096, 22.938], [-12.076, -9.956, 22.746], [-8.091, -8.225, 22.876], [-10.11, -4.44, 25.166], [-6.195, -2.76, 24.958], [-2.229, -1.183, 25.102], [-10.254, -7.726, 24.81], [-6.115, -5.932, 25.011], [-6.224, 0.404, 24.961], [-6.035, -9.109, 24.803], [-4.305, -5.301, 27.372], [-8.076, -3.24, 27.29], [-4.273, -2.152, 27.264], [-4.09, -8.356, 27.078], [-8.33, -6.896, 26.95], [-8.344, -0.133, 27.262], [-7.932, -10.288, 26.772]]}}, {"contact_face": "(100)", "contact_strains_percent": [-3.6, -5.6], "area_angstrom2": 68.2, "formula": "As39Ga39Sn36", "electron_barrier_eV": 0.66, "hole_barrier_eV": 0.56, "interface_energy_J_per_m2": 0.47, "k_mesh": [6, 2, 1], "largest_force_eV_per_angstrom": 0.108, "relaxation_settled": true, "thickest_mixed_layer_angstrom": 0.0, "contact_atoms": 36, "contact_atoms_over_3.6_angstrom_from_the_semiconductors": 24, "structure_from_the_learned_potential": {"lattice_angstrom": [[0.0, 5.671, 0.0], [-12.029, 0.0, 0.0], [4.938, -2.731, 41.628]], "species": ["Sn", "Sn", "Sn", "Sn", "Sn", "Sn", "Ga", "As", "As", "Ga", "Ga", "As", "As", "As", "As", "Ga", "Ga", "Ga", "Ga", "Ga", "Ga", "As", "As", "As", "Ga", "As", "Ga", "As", "Ga", "As", "Ga", "As", "Ga", "As", "Ga", "As", "Ga", "As", "Ga", "As", "Ga", "As", "Ga", "As", "Ga", "As", "Ga", "As", "Ga", "As", "Ga", "As", "Ga", "As", "Ga", "As", "Ga", "As", "Ga", "As", "Ga", "As", "Ga", "As", "Ga", "As", "As", "As", "As", "Ga", "Ga", "Ga", "Ga", "Ga", "Ga", "As", "As", "As", "As", "Ga", "Ga", "As", "As", "Ga", "Sn", "Sn", "Sn", "Sn", "Sn", "Sn", "Sn", "Sn", "Sn", "Sn", "Sn", "Sn", "Sn", "Sn", "Sn", "Sn", "Sn", "Sn", "Sn", "Sn", "Sn", "Sn", "Sn", "Sn", "Sn", "Sn", "Sn", "Sn", "Sn", "Sn"], "cartesian_positions_angstrom": [[-5.798, 1.502, -14.326], [-8.139, 5.555, -14.445], [-3.592, 5.297, -14.336], [-1.686, 1.844, -14.32], [-10.5, 1.586, -14.477], [-0.256, 4.869, -14.563], [-5.983, 2.867, -12.083], [-8.049, 4.212, -12.127], [-3.951, 4.215, -11.944], [-10.104, 2.835, -12.085], [-1.951, 2.825, -11.86], [-0.019, 4.293, -11.939], [-6.029, 1.424, -10.078], [-1.996, 1.377, -9.94], [-10.005, 1.427, -10.064], [-8.026, 5.657, -10.095], [-4.022, 5.692, -9.995], [-11.998, 5.697, -9.962], [-6.031, 2.819, -8.032], [-2.007, 2.857, -7.99], [-10.0, 2.828, -8.028], [-4.029, 4.245, -8.017], [-8.014, 4.265, -8.054], [-12.01, 4.237, -8.004], [0.0, 0.0, -6.015], [-2.005, 1.418, -6.015], [-8.019, 0.0, -6.015], [-10.024, 1.418, -6.015], [-4.01, 0.0, -6.015], [-6.015, 1.418, -6.015], [-10.024, 2.835, -4.01], [0.0, 4.253, -4.01], [-6.015, 2.835, -4.01], [-8.019, 4.253, -4.01], [-2.005, 2.835, -4.01], [-4.01, 4.253, -4.01], [-8.019, 0.0, -2.005], [-10.024, 1.418, -2.005], [-4.01, 0.0, -2.005], [-6.015, 1.418, -2.005], [0.0, 0.0, -2.005], [-2.005, 1.418, -2.005], [-6.015, 2.835, 0.0], [-8.019, 4.253, 0.0], [-2.005, 2.835, 0.0], [-4.01, 4.253, 0.0], [-10.024, 2.835, 0.0], [-12.029, 4.253, 0.0], [-4.01, 0.0, 2.005], [-6.015, 1.418, 2.005], [0.0, 0.0, 2.005], [-2.005, 1.418, 2.005], [-8.019, 0.0, 2.005], [-10.024, 1.418, 2.005], [-2.005, 2.835, 4.01], [-4.01, 4.253, 4.01], [-10.024, 2.835, 4.01], [-12.029, 4.253, 4.01], [-6.015, 2.835, 4.01], [-8.019, 4.253, 4.01], [0.0, 0.0, 6.015], [-2.005, 1.418, 6.015], [-8.019, 0.0, 6.015], [-10.024, 1.418, 6.015], [-4.01, 0.0, 6.015], [-6.015, 1.418, 6.015], [-3.998, 4.241, 8.004], [-8.048, 4.245, 8.017], [-12.021, 4.267, 8.058], [-6.027, 2.859, 7.991], [-1.98, 2.834, 8.014], [-10.044, 2.813, 8.046], [-4.007, 5.723, 9.951], [-8.051, 5.674, 10.008], [-12.018, 5.644, 10.115], [-6.04, 1.384, 9.944], [-1.981, 1.417, 10.024], [-10.039, 1.426, 10.106], [-4.071, 4.278, 11.89], [-6.026, 2.835, 11.863], [-2.09, 2.876, 11.986], [-7.982, 4.274, 12.003], [-0.002, 4.194, 12.158], [-9.947, 2.83, 12.151], [-4.411, 4.959, 14.457], [-5.929, 1.883, 14.376], [-2.497, 1.503, 14.194], [-7.645, 5.044, 14.582], [-0.069, 5.642, 14.427], [-9.648, 1.518, 14.511], [-12.28, 1.802, 18.139], [-2.927, 2.077, 16.925], [-6.026, 2.022, 17.337], [-9.326, 2.064, 17.37], [-9.777, 4.892, 18.27], [-0.492, 4.615, 17.086], [-3.547, 4.884, 17.484], [-6.78, 4.851, 17.656], [-0.938, 4.801, 21.443], [-3.866, 4.819, 20.453], [-6.915, 4.842, 20.594], [-9.934, 4.835, 21.168], [-10.618, 1.999, 21.689], [-1.475, 1.961, 20.741], [-4.562, 1.984, 20.375], [-7.655, 2.008, 21.001], [-2.577, 1.764, 24.578], [-5.327, 2.043, 23.269], [-8.286, 2.044, 23.977], [-11.544, 1.956, 24.518], [-0.11, 4.814, 24.519], [-3.047, 4.617, 23.554], [-5.928, 4.907, 24.259], [-9.058, 4.893, 24.415]]}, "structure_relaxed_in_r2scan": {"lattice_angstrom": [[0.0, 5.671, 0.0], [-12.029, 0.0, 0.0], [4.715, -2.691, 41.199]], "species": ["Sn", "Sn", "Sn", "Sn", "Sn", "Sn", "Ga", "As", "As", "Ga", "Ga", "As", "As", "As", "As", "Ga", "Ga", "Ga", "Ga", "Ga", "Ga", "As", "As", "As", "Ga", "As", "Ga", "As", "Ga", "As", "Ga", "As", "Ga", "As", "Ga", "As", "Ga", "As", "Ga", "As", "Ga", "As", "Ga", "As", "Ga", "As", "Ga", "As", "Ga", "As", "Ga", "As", "Ga", "As", "Ga", "As", "Ga", "As", "Ga", "As", "Ga", "As", "Ga", "As", "Ga", "As", "As", "As", "As", "Ga", "Ga", "Ga", "Ga", "Ga", "Ga", "As", "As", "As", "As", "Ga", "Ga", "As", "As", "Ga", "Sn", "Sn", "Sn", "Sn", "Sn", "Sn", "Sn", "Sn", "Sn", "Sn", "Sn", "Sn", "Sn", "Sn", "Sn", "Sn", "Sn", "Sn", "Sn", "Sn", "Sn", "Sn", "Sn", "Sn", "Sn", "Sn", "Sn", "Sn", "Sn", "Sn"], "cartesian_positions_angstrom": [[-5.688, 1.534, -14.391], [-8.089, 5.605, -14.378], [-3.595, 5.088, -14.423], [-1.896, 1.869, -14.289], [-10.537, 1.54, -14.506], [-0.377, 4.896, -14.632], [-5.946, 2.852, -12.088], [-8.034, 4.186, -12.107], [-3.957, 4.258, -11.909], [-10.124, 2.834, -12.122], [-1.976, 2.85, -11.813], [-0.039, 4.308, -11.977], [-6.037, 1.429, -10.067], [-1.993, 1.388, -9.91], [-10.008, 1.434, -10.079], [-8.028, 5.648, -10.096], [-4.026, 5.722, -9.966], [-12.0, 5.701, -9.98], [-6.037, 2.827, -8.033], [-2.002, 2.868, -7.979], [-10.002, 2.825, -8.037], [-4.03, 4.247, -8.009], [-8.02, 4.27, -8.047], [-12.005, 4.246, -8.01], [0.0, 0.0, -6.015], [-2.005, 1.418, -6.015], [-8.019, 0.0, -6.015], [-10.024, 1.418, -6.015], [-4.01, 0.0, -6.015], [-6.015, 1.418, -6.015], [-10.024, 2.835, -4.01], [0.0, 4.253, -4.01], [-6.015, 2.835, -4.01], [-8.019, 4.253, -4.01], [-2.005, 2.835, -4.01], [-4.01, 4.253, -4.01], [-8.019, 0.0, -2.005], [-10.024, 1.418, -2.005], [-4.01, 0.0, -2.005], [-6.015, 1.418, -2.005], [0.0, 0.0, -2.005], [-2.005, 1.418, -2.005], [-6.015, 2.835, 0.0], [-8.019, 4.253, 0.0], [-2.005, 2.835, 0.0], [-4.01, 4.253, 0.0], [-10.024, 2.835, 0.0], [-12.029, 4.253, 0.0], [-4.01, 0.0, 2.005], [-6.015, 1.418, 2.005], [0.0, 0.0, 2.005], [-2.005, 1.418, 2.005], [-8.019, 0.0, 2.005], [-10.024, 1.418, 2.005], [-2.005, 2.835, 4.01], [-4.01, 4.253, 4.01], [-10.024, 2.835, 4.01], [-12.029, 4.253, 4.01], [-6.015, 2.835, 4.01], [-8.019, 4.253, 4.01], [0.0, 0.0, 6.015], [-2.005, 1.418, 6.015], [-8.019, 0.0, 6.015], [-10.024, 1.418, 6.015], [-4.01, 0.0, 6.015], [-6.015, 1.418, 6.015], [-3.977, 4.25, 8.008], [-8.027, 4.262, 8.032], [-11.995, 4.28, 8.063], [-6.012, 2.87, 7.99], [-1.954, 2.846, 8.021], [-10.019, 2.818, 8.056], [-3.962, 5.752, 9.946], [-8.009, 5.688, 10.042], [-11.981, 5.663, 10.127], [-6.002, 1.409, 9.94], [-1.941, 1.44, 10.035], [-9.996, 1.45, 10.128], [-3.988, 4.315, 11.899], [-5.947, 2.873, 11.853], [-2.03, 2.866, 12.033], [-7.913, 4.298, 12.067], [0.039, 4.212, 12.158], [-9.896, 2.849, 12.197], [-4.226, 4.852, 14.53], [-5.619, 1.889, 14.325], [-2.452, 1.603, 14.352], [-7.516, 5.197, 14.64], [-0.061, 5.561, 14.502], [-9.724, 1.534, 14.547], [-11.92, 1.759, 18.079], [-2.8, 1.959, 17.222], [-6.028, 2.064, 17.152], [-9.049, 2.164, 17.293], [-9.726, 4.98, 18.046], [-0.46, 4.57, 17.16], [-3.433, 4.8, 17.494], [-6.649, 4.909, 17.67], [-0.982, 4.606, 21.133], [-3.994, 4.754, 20.376], [-6.992, 4.774, 20.637], [-10.013, 4.832, 20.956], [-11.038, 1.977, 21.073], [-2.012, 1.786, 20.334], [-5.01, 1.929, 20.218], [-8.079, 1.948, 20.491], [-2.802, 1.571, 24.381], [-5.391, 1.987, 23.12], [-8.44, 2.113, 23.484], [-11.872, 1.95, 23.959], [-0.166, 4.785, 24.058], [-3.23, 4.43, 23.334], [-6.111, 4.85, 23.81], [-9.199, 4.928, 24.065]]}}], "notes_on_the_results": {"notes": ["the search could add or remove atoms at the chemical potentials given, as if from a reservoir, and the interface energy includes what that gained; had the two crystals been their only source, with pure elements left over, the same cells would give 0.58 J/m², or less if those elements reacted in turn", "the calculated gap is 0.2 to 0.4 eV narrower than the measured one"]}, "run_times": ["structure search with the learned potential PET-MAD, 5 runs (114 to 222 atoms): 397 to 861 s each on 16 vCPUs (AMD EPYC, Intel Xeon).", "r²SCAN relaxation in our DFT code, 2 runs (174 to 192 atoms): 305 to 886 s each on 60 vCPUs (AMD EPYC).", "r²SCAN single point in our DFT code (192 atoms): 1,559 s on 60 vCPUs (Intel Xeon).", "r²SCAN relaxation in our DFT code, 2 runs (114 to 150 atoms): 244 to 347 s each on 16 vCPUs (AMD EPYC).", "r²SCAN single point in our DFT code, 2 runs (150 to 174 atoms): 112 to 124 s each on 60 vCPUs (AMD EPYC).", "r²SCAN single point in our DFT code (114 atoms): 179 s on 16 vCPUs (AMD EPYC)."]}